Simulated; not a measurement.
{"formula": "Mn4AuGeC2", "space_group": "P-6m2", "property": "electric field gradients and quadrupole couplings", "method": {"name": "r²SCAN", "program": "dft", "known_error": "These runs use the DFT code's usual PAW data, as the ground state did."}, "notes": ["The gradients are for atoms at rest. Vzz is the tensor's principal value of largest size. A coupling is the size of eQVzz/h, for the isotope's tabulated quadrupole moment Q (Stone, IAEA, INDC(NDS)-0833, 2021). A site's number counts its element's sites in the structure's order.", "Spin–orbit coupling is left out, which can move the gradients at and beside Au. In our tests it moved some heavy elements' by next to nothing, and Bi's in Bi₂Se₃ by over half.", "The gradients are those of the magnetic state, whose order, uneven filling of the orbitals or slight distortion can give a site a gradient or an asymmetry that the structure's symmetry forbids. Where it makes a site's atoms differ, the largest is given. An NQR line leaves out the hyperfine field of that order, which would split it.", "The remaining notes are on the crystal's structure and ground state.", "r²SCAN can give a metal moments that are too large, or that the real one lacks, and can choose the wrong order."], "caution": "Some of these results are doubtful; see the notes after them.", "values": {"sites": {"Mn1": {"Vzz_1e21_V_per_m2": -2.14, "asymmetry": 0.0, "isotope": "55Mn", "quadrupole_coupling_size_MHz": 17.1, "highest_NQR_line_MHz": 5.12}, "Mn2": {"Vzz_1e21_V_per_m2": 0.26, "asymmetry": 0.0, "isotope": "55Mn", "quadrupole_coupling_size_MHz": 2.04, "highest_NQR_line_MHz": 0.611}, "Au": {"Vzz_1e21_V_per_m2": -15.6, "asymmetry": 0.0, "Vzz_axis": "along c", "isotope": "197Au", "quadrupole_coupling_size_MHz": 206, "highest_NQR_line_MHz": 103}, "Ge": {"Vzz_1e21_V_per_m2": -15.8, "asymmetry": 0.0, "isotope": "73Ge", "quadrupole_coupling_size_MHz": 74.7, "highest_NQR_line_MHz": 12.4}, "C": {"Vzz_1e21_V_per_m2": 0.36, "asymmetry": 0.0}}}, "structure": {"cell": {"a": 2.92, "c": 12.66}, "sites": [["Mn", "2g", 0, 0, 0.344], ["Mn", "2h", "1/3", "2/3", 0.1744], ["Au", "1a", 0, 0, 0], ["Ge", "1d", "1/3", "2/3", 0.5], ["C", "2i", "2/3", "1/3", 0.2577]], "relaxed_in": "r²SCAN", "starting_structure": "a calculated one from the Open Quantum Materials Database"}, "ground_state": {"method": "r²SCAN", "program": "dft", "energy_above_hull_meV_per_atom": 125, "magnetic_order": "antiferromagnetic", "kind_of_order_is_decided_in_this_method": false}, "notes_on_the_results": {"notes": ["By Löwdin's projections in the DFT code, Au's d orbitals hold 9.68 electrons, and dxy + dx²−y² − (dxz + dyz)/2 − dz² is +0.04, with z along the axis of Vzz. These counts move charge from anions to cations, so they compare only between sites with like neighbours, and to about 0.03 electron. A positive imbalance makes Vzz more positive, but uneven p orbitals, which aren't counted, often outweigh it.", "The gradient at Au is less sure than the known error says. Those of linear gold(I) were 11 to 38% too small, and those of square-planar gold(III) up to 1.9 mm/s off, most of all where the measured one is near zero.", "At Mn1, Mn2, Ge and C, a coarser mesh of k-points may change the gradient by up to a quarter, or by 0.04 × 10²¹ V/m² where it is small.", "The remaining notes are on the crystal's structure and ground state.", "The magnetic order is undecided, since the lowest states are too close to rank with confidence."]}, "run_times": {"this_property": ["r²SCAN single point with electric field gradients (16 atoms, 1,452 k-points, spin-polarised): 45 s on 16 vCPUs (Intel Xeon).", "r²SCAN single point with electric field gradients on a coarser k-mesh as a check (16 atoms, 578 k-points, spin-polarised): 1.8 min on 4 vCPUs (Intel Xeon).", "r²SCAN single point (16 atoms, 578 k-points, spin-polarised): 45 s on 16 vCPUs (AMD EPYC).", "Together these used 31 vCPU-minutes."]}}